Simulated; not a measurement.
{"material": "amorphous Zr₇₂Ta₂₈ oxide", "nominal_atomic_percent": {"O": 68.15, "Ta": 8.92, "Zr": 22.93}, "how_its_cells_were_made": "The learned potential PET-MAD-S 1.6 cooled 6 melts of about 100 atoms (starting temperature 4000 to 4500 K) at 87 to 98 K/ps, with its pressure corrected to DFT's, to 45% of their starting temperature, and then to 300 K in a few ps. VASP, in r²SCAN+rVV10 without spin, then relaxed each glass's atoms and volume at 0 K. Springs kept the hot anions from pairing. So fast a quench leaves more disorder than a real glass has, and the composition may really crystallise or unmix.", "cell": "Number 5 of 6. One cell's values scatter about the glass's.", "atoms_in_the_cell": {"O": 66, "Ta": 8, "Zr": 23}, "structure": {"method": "A learned potential's quench, last relaxed in r²SCAN+rVV10 by our DFT code.", "cubic_cell_side_angstrom": 10.602, "positions_angstrom": {"O": [[5.98, 7.71, 8.56], [0.22, 7.35, 10.11], [4.37, 1.95, 9.55], [6.89, 2.98, 4.68], [1.61, 8.72, 1.13], [9.48, 2.33, 4.27], [9.24, 8.44, 1.53], [4.84, 1.58, 4.03], [9.04, 9.31, 4.22], [5.51, 10.49, 8.58], [10.33, 0.62, 2.54], [2.89, 0.4, 2.35], [10.06, 0.47, 6.35], [8.68, 7.12, 8.68], [0.05, 7.16, 3.58], [9.68, 5.61, 1.11], [1.59, 0.08, 8.56], [1.7, 5.57, 1.19], [0.06, 8.81, 8.29], [3.46, 7.1, 2.77], [6.83, 0.31, 6.07], [4.71, 5.04, 3.95], [4.54, 5.75, 8.95], [2.56, 2.79, 2.76], [9.02, 5.69, 6.57], [5.56, 6.2, 6.22], [1.4, 2.45, 5.13], [3.31, 10.53, 10.57], [4.53, 3.8, 6.79], [1.93, 4.26, 9.16], [7.32, 7.07, 0.42], [2.64, 2.38, 7.68], [1.18, 5.16, 6.57], [7.29, 1.91, 9.14], [1.91, 4.98, 3.74], [5.16, 5.68, 1.04], [1.29, 10.33, 4.5], [7.03, 3.85, 2.06], [7.52, 5.41, 4.66], [7.19, 4.09, 6.89], [3.6, 3.66, 0.56], [10.6, 7.53, 6.04], [5.46, 8.55, 1.33], [7.71, 7.89, 6.37], [3.63, 7.86, 10.45], [0.01, 3.23, 1.94], [5.19, 1.55, 1.33], [7.85, 1.26, 1.3], [8.46, 10.0, 8.39], [7.29, 4.88, 9.34], [3.82, 0.48, 6.0], [9.09, 3.36, 0.02], [5.28, 8.8, 5.97], [6.74, 10.57, 3.37], [1.38, 2.14, 0.26], [10.28, 1.99, 8.77], [2.04, 7.02, 8.28], [10.21, 4.72, 8.81], [10.11, 10.39, 10.29], [3.2, 7.15, 5.59], [4.37, 9.29, 3.7], [3.41, 9.08, 8.09], [10.09, 4.8, 4.39], [6.86, 7.66, 3.6], [9.55, 3.13, 6.76], [7.31, 9.67, 0.12]], "Ta": [[0.7, 3.47, 3.64], [3.12, 1.71, 0.89], [5.44, 10.5, 4.9], [10.28, 0.13, 8.17], [8.61, 3.87, 5.28], [5.66, 4.37, 5.47], [5.39, 7.11, 10.49], [10.11, 0.22, 4.39]], "Zr": [[8.8, 7.17, 4.89], [3.55, 0.55, 8.14], [0.34, 7.21, 1.62], [4.89, 7.34, 4.31], [8.97, 8.59, 10.03], [7.82, 5.03, 0.73], [2.77, 1.16, 4.29], [8.49, 3.33, 8.58], [0.93, 3.4, 7.49], [3.44, 5.0, 2.15], [0.5, 4.28, 0.1], [6.8, 9.42, 7.42], [3.5, 9.08, 1.74], [6.25, 0.78, 10.29], [10.59, 6.64, 7.92], [7.27, 6.15, 7.59], [3.94, 7.28, 7.53], [7.39, 9.0, 2.17], [3.83, 3.81, 8.9], [1.84, 8.74, 9.55], [1.39, 6.49, 5.02], [9.84, 1.45, 0.82], [6.58, 2.04, 2.73]]}}, "density": {"method": "The volume that VASP's r²SCAN+rVV10 gave after the learned potential's quench.", "known_error": "It was 4% from the measured density (root mean square) in 45 oxide glasses and dense films.", "g_per_cm3": 6.41}, "thermal_conductivity": {"method": "Calculated by the harmonic theory of Allen and Feldman, in r²SCAN+rVV10 without spin, by our plane-wave PAW DFT code. That relaxed the cell's atoms again at its volume, to 0.003 eV/Å, and found its force constants by perturbation theory, at 500 eV and Γ. They were interpolated to 4×4×4 wavevectors, with the long-ranged forces of the Born charges. A mode's diffusivity sums its couplings to the others by the heat flux, and we gave that sum's delta function a Gaussian's standard deviation of 1.2 meV, which is four spacings of the lower half of the modes. The modes have Bose–Einstein statistics, and the structure is frozen at every temperature. Anharmonicity, the long free paths of sound waves, any electrons' heat and a film's interfaces are left out.", "known_error": "It usually reads low, and it failed its check on films. For about 55 bulk oxide glasses at room temperature, it gave a median 0.8 of the measured value, and 0.65 to 1.1 for eight in ten. About a quarter of those were measured as diffusivities, which we multiplied by our own heat capacities. For 19 oxide and nitride films the median was 0.8 too, but that range was 0.5 to 1.6, and it predicted the changes between one laboratory's films no better than assuming none. In–Zn and In–Ga–Zn oxides read 0.45 to 0.75, and no oxide of Hf or Zr could be checked. Other temperatures are nearly unchecked, and the cold values can be much lower still, as Si₃N₄'s was at 100 K.", "at_300_k_w_per_m_k": 0.972, "along_x_y_and_z_at_300_k_w_per_m_k": [0.99, 0.92, 1.01], "by_temperature_w_per_m_k": {"100 K": 0.449, "150 K": 0.648, "200 K": 0.793, "250 K": 0.898, "300 K": 0.972, "400 K": 1.07, "500 K": 1.12, "600 K": 1.15}}, "dielectric_response": {"method": "Perturbation theory in r²SCAN+rVV10 by our DFT code, on a shifted 2×2×2 mesh, with the ions' part from the harmonic modes at Γ. One soft mode can dominate that part in a cell.", "known_error": "These weren't themselves checked against measurements. In 356 oxide cells both constants were a median 2% above those of a method in VASP, whose static constant erred by about 25% against measured oxides. That one was 1.6 to 1.8 times too high for five of nine films with much La or Zr, and only 0.4 to 0.6 of the four highest measured constants, those of Nb₂O₅, SrTa₂O₆, LaLuO₃ and a bismuth borate.", "electronic_dielectric_constant": 4.8, "static_dielectric_constant": 22.7, "mean_born_charges_e": {"O": -2.57, "Ta": 5.9, "Zr": 5.34}}, "run_times": ["r²SCAN+rVV10 relaxation, perturbation theory with a field and Allen–Feldman sums in our DFT code (97 atoms): 660 s on 16 vCPUs (AMD EPYC)."]}